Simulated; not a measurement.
{"formula": "KSrZnF6", "space_group": "Imma", "property": "electric field gradients and quadrupole couplings", "method": {"name": "r²SCAN", "program": "dft", "known_error": "In our tests on 74 crystals, none a known magnet or with a U, 83 quadrupole couplings lay typically 10% from the measured ones, but small ones can be far off, and in four salts with nearly degenerate d orbitals Fe's Mössbauer splittings were mostly 1.6 to 3 times too large."}, "notes": ["The gradients are for atoms at rest. Vzz is the tensor's principal value of largest size. A coupling is the size of eQVzz/h, for the isotope's tabulated quadrupole moment Q (Stone, IAEA, INDC(NDS)-0833, 2021). A site's number counts its element's sites in the structure's order.", "The gradients are those of the magnetic state, whose order, uneven filling of the orbitals or slight distortion can give a site a gradient or an asymmetry that the structure's symmetry forbids. Where it makes a site's atoms differ, the largest is given. An NQR line leaves out the hyperfine field of that order, which would split it.", "The remaining notes are on the crystal's structure and ground state.", "r²SCAN can choose the wrong magnetic order, or give one to a crystal that really has none."], "caution": "The crystal's structure or ground state is in some doubt; see the notes after the results.", "values": {"sites": {"K": {"Vzz_1e21_V_per_m2": -2.15, "asymmetry": 0.6, "isotope": "39K", "quadrupole_coupling_size_MHz": 3.13, "highest_NQR_line_MHz": 1.66}, "Sr": {"Vzz_1e21_V_per_m2": -7.33, "asymmetry": 0.03, "isotope": "87Sr", "quadrupole_coupling_size_MHz": 54.1, "highest_NQR_line_MHz": 9.01}, "Zn": {"Vzz_1e21_V_per_m2": -8.06, "asymmetry": 0.01, "Vzz_axis": "towards a neighbouring F", "isotope": "67Zn", "quadrupole_coupling_size_MHz": 23.8, "highest_NQR_line_MHz": 7.13}, "F1": {"Vzz_1e21_V_per_m2": 4.27, "asymmetry": 0.44}, "F2": {"Vzz_1e21_V_per_m2": 0.24, "asymmetry": 0.01}, "F3": {"Vzz_1e21_V_per_m2": 15.8, "asymmetry": 0.1}}}, "structure": {"cell": {"a": 7.638, "b": 7.721, "c": 9.646}, "sites": [["K", "4e", 0, 0.25, 0.5879], ["Sr", "4a", 0, 0, 0], ["Zn", "4c", 0.25, 0.25, 0.25], ["F", "4e", 0, 0.25, 0.1695], ["F", "4e", 0, 0.25, 0.8579], ["F", "16j", 0.2053, 0.0793, 0.383]], "relaxed_in": "r²SCAN", "starting_structure": "a calculated one from the Alexandria database"}, "ground_state": {"method": "r²SCAN", "program": "dft", "energy_above_hull_meV_per_atom": 40, "magnetic_order": "antiferromagnetic"}, "notes_on_the_results": {"notes": ["Among the atoms of Zn, Vzz lies along 2 different directions.", "The remaining notes are on the crystal's structure and ground state.", "Where a spin is spread over several atoms, as here, the gap in r²SCAN was typically about half of HSE06's in our tests."]}, "run_times": {"this_property": ["r²SCAN single point with electric field gradients (18 atoms, 5×5×5 k-mesh, spin-polarised): 35 s on 16 vCPUs (Intel Xeon)."]}}